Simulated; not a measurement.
{"formula": "TaNb2Sn", "space_group": "Ama2", "property": "relaxed structure and formation energy", "method": {"name": "r²SCAN", "program": "dft", "known_error": "On alloys and other crystals with few anions or none in our tests, it missed measured formation enthalpies by 0.05 eV per atom and volumes by 1.5% on average. Its competing phases and elements may have used any of our builds. Put on one zero, their energies agreed within 0.13 meV per atom in nine of ten, but about one magnetic run in fifty ended in another state."}, "notes": ["A learned potential took the relaxation's first steps, and DFT finished it. No distortion of lower symmetry was looked for, except any that an order of spins or orbitals brings, so the crystal may be unstable against one.", "The values with spin–orbit coupling rest on a further run, with no atom moved. All the others leave it out.", "The hull is built from a list of measured and predicted phases of these elements, in the same method. Most of those were relaxed by a learned potential and then loosely by DFT, which in a few left the potential's cell as it was.", "In our tests the cohesive energies of 22 transition metals missed by 0.4 eV per atom on average, and a compound carries its elements' errors in proportion.", "The states at the Fermi level are averaged over about 0.1 eV.", "A label such as Nb1 counts that element's sites, in the structure's order.", "The formation energy is relative to bcc Ta, bcc Nb and grey Sn.", "r²SCAN puts grey tin, the reference for Sn, about 0.1 eV per atom too far below white tin, the metal (against the real difference in Mehl et al., arXiv:2010.07168). So a metal's formation energy can be about 0.1 eV too high for each Sn atom, as our fit to measured intermetallics also finds, with a wide scatter. That changes its energy above the hull only where elemental Sn is a competing phase."], "values": {"formation_energy_eV_per_atom": -0.179, "energy_above_hull_meV_per_atom": 2, "cohesive_energy_eV_per_atom": 6.2, "band_gap_eV": 0.0, "states_at_fermi_level_per_eV_per_atom": 1.23, "unenhanced_sommerfeld_coefficient_mJ_per_K2_per_mol_of_atoms": 2.9, "density_g_per_cm3": 10.83, "volume_Å3_per_atom": 18.62, "magnetic_order": "none", "formation_energy_with_spin_orbit_eV_per_atom": -0.182, "band_gap_with_spin_orbit_eV": 0.0, "states_at_fermi_level_with_spin_orbit_per_eV_per_atom": 1.2, "dimensions_of_bonding": 3, "is_polar": true, "nearest_neighbours_Å": {"Ta–Nb": 2.61, "Nb–Nb": 2.62, "Nb–Sn": 2.95}, "neighbours": {"Ta": "8 Nb (2 at 2.61 to 2.72 and 6 at 3.21 to 3.28 Å), 4 Sn (2 at 2.96 and 2 at 2.97 Å) and 2 Ta at 3.20 Å", "Nb1": "6 Nb (2 at 2.62, 2 at 3.26 and 2 at 3.28 Å, the nearest two 180° apart), 4 Sn at 2.97 Å and 4 Ta (2 at 3.25 and 2 at 3.28 Å)", "Nb2": "4 Ta (1 at 2.61, 1 at 2.72 and 2 at 3.21 Å), 4 Sn (2 at 2.95 and 2 at 2.97 Å) and 6 Nb (2 at 3.21, 2 at 3.26 and 2 at 3.28 Å)", "Sn": "8 Nb (2 at 2.95 and 6 at 2.97 Å) and 4 Ta (2 at 2.96 and 2 at 2.97 Å) [icosahedron]"}, "lowest_mixture_of_other_formulas": [{"formula": "TaNb5Sn2", "space_group": "P-4m2", "share_of_atoms": 0.749, "formation_energy_eV_per_atom": -0.204, "structure_is_from": "OQMD"}, {"formula": "Ta13Sn3", "space_group": "Pmmm", "share_of_atoms": 0.193, "formation_energy_eV_per_atom": -0.091, "structure_is_from": "our own calculations"}, {"formula": "Nb6Sn5", "space_group": "Immm", "share_of_atoms": 0.059, "formation_energy_eV_per_atom": -0.183, "structure_is_from": "the Materials Project"}], "energy_above_that_mixture_meV_per_atom": 2}, "structure": {"cell": {"a": 5.242, "b": 7.543, "c": 7.533}, "sites": [["Ta", "4b", 0.25, 0.1212, 0], ["Nb", "4a", 0, 0, 0.3752], ["Nb", "4b", 0.25, 0.3768, 0.2542], ["Sn", "4b", 0.25, 0.2486, 0.6266]], "relaxed_in": "r²SCAN", "before_relaxation": {"source": "a calculated one from the Open Quantum Materials Database", "space_group": "Ama2", "cell": {"a": 5.288, "b": 7.547, "c": 7.546}, "sites": [["Ta", "4b", 0.25, 0.1228, 0], ["Nb", "4a", 0, 0, 0.3748], ["Nb", "4b", 0.25, 0.3758, 0.2528], ["Sn", "4b", 0.25, 0.2489, 0.6259]]}}, "notes_on_the_results": {"notes": ["Another structure of this formula, one from OQMD in space group P4_2/mmc, lies 4 meV per atom below the crystal, which counts as a tie, and has nearly the same volume.", "No lower state came from starting with parallel or opposed spins. The first, coarse run had moments, which died in the relaxation."]}, "run_times": {"relaxation_and_ground_state": ["The learned potential PET-MAD, first guess at the structure, which DFT may not use (8 atoms): 10 s on 4 vCPUs (AMD EPYC).", "r²SCAN single point, 11 runs (8 atoms): from 9 s (54 k-points, spin-polarised) to 25 s (600 k-points) on 4 vCPUs (Intel Xeon), summing to 3.3 min.", "r²SCAN single point, 6 runs (spin-polarised, light settings): from 12 s (8 atoms, 240 k-points) to 59 s (16 atoms, 128 k-points) on 16 vCPUs, summing to 2.5 min.", "r²SCAN relaxation, 2 runs (8 atoms, 250 k-points, spin-polarised, 6 steps): 14 to 31 s each on 16 vCPUs.", "r²SCAN single point with band energies (8 atoms, 288 k-points, bands at 245 k-points): 17 s on 16 vCPUs (Intel Xeon).", "r²SCAN single point with density of states (8 atoms, 128 k-points, 1,024-point k-mesh for the density of states): 17 s on 4 vCPUs (Intel Xeon).", "r²SCAN+SOC single point with density of states (8 atoms, 128 k-points, 1,024-point k-mesh for the density of states): 57 s on 16 vCPUs (Intel Xeon).", "Together these used 86 vCPU-minutes."]}}